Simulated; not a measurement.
{"formula": "CuAl2", "space_group": "I4/mcm", "property": "Bader charges", "method": {"name": "r²SCAN, with Bader's analysis of the density", "program": "our DFT code", "known_error": "In our tests on over 100 crystals, our DFT code's and VASP's mean charges of an element differed by 0.01 e in the median, and by about 0.3 e at most, in perchlorates, where our DFT code's match a calculation with all the electrons."}, "notes": ["A Bader charge is not an oxidation state: in a salt it's usually smaller, and in an alloy it also counts how the atoms share the space.", "Our own script averages the atoms' charges, and gives any maximum of the density on a bond between two like atoms of a non-metal or metalloid to those atoms.", "Electrons between the atoms, as in an electride, count as an atom's unless the density has a maximum there.", "The remaining notes are on the crystal's structure and ground state.", "A real form can lie above another if it is made at high pressure or temperature. DFT can also misrank two forms, as r²SCAN puts rutile above anatase, and hcp Co above bcc."], "structure": {"cell": {"a": 5.997, "c": 4.805}, "sites": [["Cu", "4a", 0, 0, 0.25], ["Al", "8h", 0.1593, 0.6593, 0]], "relaxed_in": "r²SCAN", "starting_structure": "a measured one from the Crystallography Open Database"}, "values": {"mean_charges_e": {"Cu": -2.06, "Al": 1.03}, "mean_basin_volumes_Å3": {"Cu": 20.5, "Al": 11.3}}, "ground_state": {"method": "r²SCAN", "program": "our DFT code", "energy_above_hull_meV_per_atom": 52, "magnetic_order": "none"}, "notes_on_the_results": {"notes": ["The remaining notes are on the crystal's structure and ground state.", "The crystal lies 52 meV per atom above another structure of this formula, one from the Materials Project in space group Fm-3m."]}, "run_times": {"this_property": ["Our DFT code, r²SCAN single point with Bader charges (6 atoms, 11×11×11 k-mesh): 7 s on 4 vCPUs (AMD EPYC)."]}}